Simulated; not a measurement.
{"formula": "Ni2RuIr", "space_group": "Cm", "property": "relaxed structure and formation energy", "method": {"name": "r²SCAN", "program": "dft", "known_error": "On alloys and other crystals with few anions or none in our tests, it missed measured formation enthalpies by 0.05 eV per atom and volumes by 1.5% on average. Its competing phases and elements may have used any of our builds. Put on one zero, their energies agreed within 0.13 meV per atom in nine of ten, but about one magnetic run in fifty ended in another state."}, "notes": ["A learned potential took the relaxation's first steps, and DFT finished it. No distortion of lower symmetry was looked for, except any that an order of spins or orbitals brings, so the crystal may be unstable against one.", "The values with spin–orbit coupling rest on a further run, with no atom moved. All the others leave it out.", "The hull is built from a list of measured and predicted phases of these elements, in the same method. Most of those were relaxed by a learned potential and then loosely by DFT, which in a few left the potential's cell as it was.", "In our tests the cohesive energies of 22 transition metals missed by 0.4 eV per atom on average, and a compound carries its elements' errors in proportion.", "The states at the Fermi level are averaged over about 0.1 eV.", "A label such as Ni1 counts that element's sites, in the structure's order.", "The formation energy is relative to ferromagnetic fcc Ni, hcp Ru and fcc Ir.", "Our list of phases has no other structure of this formula, so none was compared."], "structure": {"cell": {"a": 8.62, "b": 2.64, "c": 4.38, "beta": 100.51}, "sites": [["Ni", "2a", 0, 0, 0], ["Ni", "2a", 0.253, 0, 0.7722], ["Ru", "2a", 0.5013, 0, 0.5074], ["Ir", "2a", 0.751, 0, 0.2672]], "relaxed_in": "r²SCAN", "before_relaxation": {"source": "a calculated one from the Alexandria database", "space_group": "Cm", "cell": {"a": 8.711, "b": 2.665, "c": 4.434, "beta": 100.53}, "sites": [["Ni", "2a", 0, 0, 0], ["Ni", "2a", 0.2528, 0, 0.7706], ["Ru", "2a", 0.501, 0, 0.5066], ["Ir", "2a", 0.7505, 0, 0.2661]]}}, "values": {"formation_energy_eV_per_atom": 0.046, "energy_above_hull_meV_per_atom": 73, "cohesive_energy_eV_per_atom": 5.64, "band_gap_eV": 0.0, "states_at_fermi_level_per_eV_per_atom": 0.95, "unenhanced_sommerfeld_coefficient_mJ_per_K2_per_mol_of_atoms": 2.23, "density_g_per_cm3": 13.92, "volume_Å3_per_atom": 12.25, "magnetic_order": "none", "formation_energy_with_spin_orbit_eV_per_atom": 0.039, "band_gap_with_spin_orbit_eV": 0.0, "states_at_fermi_level_with_spin_orbit_per_eV_per_atom": 0.96, "dimensions_of_bonding": 3, "is_polar": true, "nearest_neighbours_Å": {"Ni–Ru": 2.53, "Ni–Ir": 2.54}, "neighbours": {"Ni1": "4 Ru (2 at 2.53 and 2 at 2.58 Å), 5 Ni (2 at 2.55, 1 at 2.56 and 2 at 2.64 Å) and 3 Ir (2 at 2.62 and 1 at 2.63 Å) [cuboctahedron]", "Ni2": "4 Ir (2 at 2.54 and 2 at 2.57 Å), 5 Ni (2 at 2.55, 1 at 2.56 and 2 at 2.64 Å) and 3 Ru (1 at 2.61 and 2 at 2.62 Å) [cuboctahedron]", "Ru": "7 Ni at 2.53 to 2.62 Å, 3 Ir (1 at 2.56 and 2 at 2.58 Å) and 2 Ru at 2.64 Å [cuboctahedron]", "Ir": "7 Ni at 2.54 to 2.63 Å, 3 Ru (1 at 2.56 and 2 at 2.58 Å) and 2 Ir at 2.64 Å [cuboctahedron]"}, "lowest_mixture_of_other_formulas": [{"formula": "Ru2Ir", "space_group": "Cmcm", "share_of_atoms": 0.375, "formation_energy_eV_per_atom": -0.057, "structure_is_from": "Alexandria"}, {"formula": "Ni", "share_of_atoms": 0.375}, {"formula": "NiIr", "space_group": "I4_1/amd", "share_of_atoms": 0.25, "formation_energy_eV_per_atom": -0.021, "structure_is_from": "Alexandria"}], "energy_above_that_mixture_meV_per_atom": 73}, "notes_on_the_results": {"notes": ["No lower state came from starting with parallel or opposed spins."]}, "run_times": {"relaxation_and_ground_state": ["The learned potential PET-OMat, first guess at the structure, which DFT may not use (4 atoms): 12 s on 4 vCPUs (Intel Xeon).", "r²SCAN single point, 15 runs: from 12 s (4 atoms, 640 k-points, light settings) to 54 s (8 atoms, 320 k-points, spin-polarised, light settings) on 4 vCPUs (Intel Xeon), summing to 6.3 min.", "r²SCAN single point, 2 runs (8 atoms, 320 k-points, spin-polarised, light settings): 20 to 27 s each on 16 vCPUs (Intel Xeon).", "r²SCAN relaxation, 2 runs (4 atoms, 5 steps): 15 s (900 k-points) and 86 s (4,320 k-points) on 16 vCPUs (Intel Xeon).", "r²SCAN single point with band energies (4 atoms, 972 k-points, bands at 1,148 k-points): 12 s on 16 vCPUs (Intel Xeon).", "r²SCAN single point with density of states (4 atoms, 3,430 k-points): 20 s on 16 vCPUs (Intel Xeon).", "r²SCAN+SOC single point with density of states (4 atoms, 3,430 k-points): 50 s on 16 vCPUs (Intel Xeon).", "Together these used 87 vCPU-minutes."]}}